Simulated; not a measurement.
{"formula": "SrRh3Si2", "space_group": "Imma", "property": "plasma frequency and Fermi velocity", "method": {"name": "r²SCAN", "program": "The DFT code and BoltzTraP2 26.3.1", "known_error": "In our tests on 28 metals, its plasma frequencies missed the measured ones by 13% in the median and were mostly too high, most of all in the magnets Fe and FeSn, at 1.7 and 2.6 times the measured."}, "notes": ["BoltzTraP2 interpolated the bands from 3564 irreducible k-points. The sums over the Fermi surface are at 300 K, without spin–orbit coupling. The plasma frequency is Drude's, unscreened. All electrons are taken to have one mean free path λ, which isn't calculated. Correlations that make electrons heavier are left out."], "values": {"plasma_frequency_eV": 4.08, "rms_fermi_velocity_1e5_m_per_s": 5.61, "resistivity_times_mean_free_path_1e-16_ohm_m2": 17.7, "lowest_plasma_frequency_eV": 2.11, "highest_plasma_frequency_eV": 6.27, "resistivity_times_mean_free_path_along_best_axis_1e-16_ohm_m2": 8.01, "resistivity_times_mean_free_path_along_worst_axis_1e-16_ohm_m2": 51.9}, "structure": {"cell": {"a": 7.038, "b": 9.883, "c": 5.679}, "sites": [["Sr", "4e", 0, 0.25, 0.7249], ["Rh", "4c", 0.25, 0.25, 0.25], ["Rh", "8f", 0.282, 0, 0], ["Si", "8h", 0, 0.0775, 0.2032]], "relaxed_in": "r²SCAN", "starting_structure": "a calculated one, made by putting other elements into a structure from the Materials Project or the Crystallography Open Database and relaxing it with the learned potential PET-OMat"}, "ground_state": {"method": "r²SCAN", "program": "dft", "energy_above_hull_meV_per_atom": 0, "magnetic_order": "none"}, "notes_on_the_results": {"notes": ["The plasma frequency is 6.27 eV along a, 2.48 along b and 2.11 along c, with a root mean square of 4.08. On their own k-mesh, these sums have 0.33 states per eV and atom at the Fermi level.", "The resistivity times λ is 8.01 × 10⁻¹⁶ Ω m² along a, 39.0 along b and 51.9 along c, with a harmonic mean of 17.7."]}, "run_times": {"this_property": ["r²SCAN single point with band energies, 12 runs (12 atoms, 240 k-points): from 10 s (bands at 72 k-points) to 28 s (bands at 476 k-points) on 16 vCPUs (AMD EPYC), summing to 4.1 min.", "BoltzTraP2, band interpolation and Boltzmann transport, 4 runs (12 atoms, 6 bands): from 6 s (72 irreducible k-points) to 12 s (1,269 irreducible k-points) on 4 vCPUs (Intel Xeon), summing to 31 s.", "BoltzTraP2, band interpolation and Boltzmann transport (12 atoms, 6 bands, 3,564 irreducible k-points): 48 s on 32 vCPUs (AMD EPYC).", "Together these used 93 vCPU-minutes."]}}